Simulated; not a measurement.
{"material": "amorphous SiO₂/largely crystalline HfO₂ with an oxide layer of Tb, at 10.9×10¹⁴ cations/cm²", "family": "thinner and thicker dipole layers between amorphous silica and largely crystalline hafnia", "design": {"dopant": "Tb", "codopant": null, "share": 50, "cations": 12}, "added_cations_1e14_per_cm2": {"Tb": 10.88}, "method": "Learned potentials made this structure. NEP89 quenched the two films, and PET-MAD relaxed them, and then, with every mass set to 25 u, melted the middle of the stack at 5000 K, held it at 3200 K for 4.5 ps, cooled it to 1400 K in 9 ps and then to 100 K, and relaxed it. r²SCAN in our DFT code at 500 eV (PAW, Γ point, dipole correction) then relaxed it for up to 12 steps, towards 0.12 eV/Å. Atoms tagged 0 stayed where the potentials put them, and those tagged 2 moved as one body. The undoped stacks' and crystalline oxides' values were calculated beforehand in our DFT code, with the same PAW files. A threshold shift is the vacuum step of a blank, which is the same stack with a layer of HfO₂, less this stack's. The learned potential is poor for open 4f shells, so it melted Y in place of Tb, and only the DFT relaxation tells the two apart. There Tb is trivalent, with its 4f electrons held in the core, so their levels are left out of the gap. The blank's layer has as many cations as this one. What HSE06 adds to the blank is taken from a blank with eight. No cell was tested for whether bonds still join the silica to the hafnia.", "check_against_measurements": "At this dose the method failed its check. With La, Al and Y, mean shifts from the blank were 0.37 V off, where predicting no shift gives 0.29, though the three came out in the measured order. From the stack with no layer, which wasn't the check's zero, they were 0.20 V off. The measured values were interpolated or scaled from other doses, and the other elements and quantities are unchecked at this one. No measured shift was compared for Tb.", "limits": "There is no silicon channel, gate metal or fixed charge, and the layer was put at the interface by hand. The potentials have no explicit long-range electrostatics. PET-MAD's energies favour large dipoles more than r²SCAN's do, so it probably exaggerates differences between layers. The slab's free faces can set its gap. The melt's height is fixed by an assumed volume for each oxide, which the added thickness mostly repeats.", "note": "This is one small glass. Its step scatters from glass to glass by 0.6 to 1.2 V, depending on the layer, so only the mean of many is a prediction. A state's shares are as our DFT code divides it among the atoms, and another division would give other shares.", "caution": "Some of these results are doubtful; see the notes after them.", "zero_of_the_shifts": "The blank only adds HfO₂ to HfO₂, which should shift nothing, yet its vacuum step lies 0.41 ± 0.05 V from that of the stack with no layer, for an unknown cause. So the zero of these shifts is unsure by about that much, and those from the blank were mostly more negative than the measured ones.", "threshold_shift_of_all_cells_V": {"mean": -0.633, "standard_error": 0.089, "cells": 128, "mean_from_the_stack_with_no_layer": -0.223}, "r2SCAN": {"vacuum_step_hafnia_less_silica_eV": 0.895, "slab_gap_eV": 2.996, "highest_filled_state_shares": {"Si": 0.0, "O": 0.96, "Hf": 0.04, "Tb": 0.0}, "lowest_empty_state_shares": {"Si": 0.12, "O": 0.63, "Hf": 0.0, "Tb": 0.25}, "threshold_shift_V": -2.971, "largest_force_left_eV_per_angstrom": 0.078, "dopants": {"Tb": {"effective_coordination_number": 5.34, "oxygen_bond_angstrom": 2.268, "share_of_its_oxygens_on_Si": 0.53, "share_of_its_oxygens_on_Hf": 0.44}}, "Si_O_Si_bridges": 38, "oxygens_on_one_Si": 20, "O_O_bonds": 0}, "structure_from_the_learned_potentials": {"cell_angstrom": [10.5, 10.5, 31.0], "elements": "Si Si Si O O Si O Si O O O O O Si O Si O Si O O O Si O O Si O O O O O Si Si Si O Si Si O Si O O O O Si O Si O O O O O Si Si O O O Si Si O O O Si O O Si O O O O O O O O Hf O O O Hf O O O O O O O O O O O Hf Hf O O O O Hf O Hf Hf Hf Hf Hf O O O O Hf O Hf O Hf Hf O O O O Hf O O Hf O Hf Hf Hf O O Hf Hf O Hf Hf O O O O Hf O O O O O O O O O O Tb Tb O Tb Tb O O O Tb O Tb O Tb O O Tb O O O Tb O O O O Tb Tb O Tb O", "tags": "100000100111101010100010000011111100110000011010001111111110111101101000122212212212222111111221112121211212122211211122211221112212212111221221111111111111111111111111111111", "positions_angstrom": [[7.308, 3.226, 14.164], [4.351, 6.326, 9.024], [2.448, 8.462, 8.175], [2.838, 4.144, 6.335], [7.627, 9.33, 5.477], [5.653, 1.527, 7.924], [5.209, 0.716, 9.241], [7.677, 0.293, 6.172], [6.146, 0.677, 6.605], [3.996, 1.344, 13.176], [1.803, 5.045, 17.147], [4.199, 6.122, 10.613], [10.048, 3.556, 17.104], [7.079, 5.138, 6.278], [10.184, 0.849, 12.356], [1.261, 4.443, 6.585], [1.725, 2.496, 12.255], [0.442, 7.311, 6.526], [4.501, 9.352, 10.985], [1.574, 8.473, 6.792], [0.241, 3.421, 5.784], [9.214, 2.897, 6.1], [10.386, 3.464, 10.514], [8.537, 1.519, 5.441], [8.112, 7.9, 6.107], [5.745, 7.101, 8.866], [7.882, 7.853, 7.728], [10.353, 6.924, 7.977], [2.216, 4.579, 10.471], [7.068, 8.751, 11.238], [0.063, 7.462, 9.53], [8.248, 7.56, 11.29], [0.404, 4.688, 16.323], [0.214, 6.062, 10.295], [7.291, 6.694, 8.717], [4.309, 4.074, 7.014], [6.084, 10.106, 13.123], [10.392, 0.21, 13.877], [3.362, 9.729, 8.523], [4.557, 2.524, 7.326], [8.149, 4.062, 5.716], [8.451, 0.153, 7.59], [8.473, 1.536, 8.458], [9.529, 8.297, 10.508], [3.988, 10.417, 9.886], [7.405, 5.312, 7.869], [1.383, 8.426, 9.439], [3.285, 7.091, 8.089], [7.002, 2.208, 8.528], [9.685, 7.836, 5.673], [5.637, 8.963, 12.103], [3.486, 4.88, 11.392], [7.888, 6.432, 10.171], [6.013, 4.158, 13.998], [10.134, 6.113, 16.471], [2.21, 9.031, 14.916], [3.901, 6.88, 13.628], [9.0, 1.078, 9.925], [3.496, 9.756, 15.494], [4.376, 4.826, 8.448], [3.272, 2.089, 12.025], [1.024, 4.27, 14.859], [5.212, 7.551, 12.826], [0.757, 4.612, 9.816], [0.984, 4.418, 8.205], [2.981, 1.008, 10.62], [2.688, 7.894, 13.799], [9.368, 2.627, 7.698], [8.553, 4.308, 14.289], [7.318, 6.586, 5.543], [1.026, 5.926, 5.947], [5.529, 4.662, 6.088], [1.419, 9.885, 21.435], [3.845, 6.407, 23.736], [6.332, 1.161, 25.496], [3.845, 9.907, 23.738], [6.496, 2.926, 21.457], [6.375, 6.408, 23.539], [1.128, 6.403, 23.56], [7.715, 4.477, 21.04], [6.331, 4.658, 25.493], [3.533, 1.153, 25.556], [7.797, 8.066, 21.59], [8.772, 8.155, 25.559], [1.087, 4.654, 25.516], [6.332, 8.164, 25.489], [9.102, 2.9, 23.744], [7.708, 1.24, 21.496], [6.672, 9.831, 21.473], [6.384, 6.282, 17.927], [7.321, 6.972, 16.19], [5.362, 6.229, 19.901], [5.306, 8.2, 21.843], [6.374, 9.914, 23.535], [2.384, 6.404, 25.139], [9.831, 8.238, 18.104], [1.323, 6.374, 21.409], [9.263, 1.076, 20.208], [10.219, 1.152, 24.039], [6.647, 9.91, 18.132], [7.625, 9.905, 25.124], [2.45, 8.118, 21.554], [1.129, 9.905, 23.558], [4.264, 2.689, 16.022], [10.352, 2.791, 19.94], [2.384, 2.903, 25.139], [8.16, 10.057, 16.794], [10.216, 4.652, 24.042], [7.842, 6.643, 19.456], [7.625, 6.405, 25.126], [2.384, 9.904, 25.14], [9.101, 9.903, 23.742], [10.454, 8.1, 21.838], [2.779, 2.901, 19.811], [6.376, 2.903, 23.536], [1.25, 2.984, 21.415], [5.318, 2.874, 19.78], [5.425, 10.196, 19.918], [7.624, 2.901, 25.125], [3.532, 8.154, 25.555], [4.963, 4.657, 24.02], [3.888, 4.691, 20.013], [6.736, 6.315, 21.359], [1.129, 2.898, 23.557], [3.847, 2.906, 23.74], [9.297, 8.122, 20.059], [3.856, 1.207, 20.307], [9.116, 9.734, 13.996], [4.962, 8.158, 24.018], [4.964, 1.157, 24.019], [2.454, 1.202, 21.731], [1.088, 8.156, 25.516], [8.771, 4.651, 25.557], [2.723, 6.401, 19.556], [10.218, 8.155, 24.041], [0.066, 4.662, 21.951], [10.45, 1.179, 21.943], [5.206, 4.606, 21.845], [1.088, 1.156, 25.516], [8.774, 1.151, 25.558], [7.968, 9.793, 19.768], [9.102, 6.404, 23.747], [3.531, 4.656, 25.554], [8.127, 1.86, 18.654], [2.543, 4.715, 21.523], [9.225, 8.227, 16.072], [4.869, 0.817, 15.083], [3.298, 5.539, 12.869], [4.088, 8.224, 20.014], [0.613, 1.461, 10.561], [5.618, 8.221, 18.096], [1.33, 10.038, 13.963], [10.49, 9.959, 20.003], [8.014, 0.336, 12.128], [4.582, 6.334, 14.969], [9.112, 4.528, 19.163], [0.043, 6.362, 19.782], [10.33, 3.261, 13.37], [7.13, 2.295, 15.523], [8.31, 6.993, 12.753], [8.924, 1.68, 16.624], [5.538, 0.754, 17.315], [10.266, 1.546, 14.805], [2.793, 10.054, 19.816], [6.927, 6.102, 14.254], [7.384, 4.532, 17.843], [7.808, 2.256, 12.952], [4.139, 3.4, 11.518], [4.724, 4.956, 17.71], [1.182, 7.06, 17.881], [5.885, 2.94, 17.556], [5.159, 1.219, 21.919], [3.456, 4.554, 15.778], [1.2, 8.377, 16.003]]}, "structure_after_r2SCAN": {"cell_angstrom": [10.5, 10.5, 31.0], "elements": "Si Si Si O O Si O Si O O O O O Si O Si O Si O O O Si O O Si O O O O O Si Si Si O Si Si O Si O O O O Si O Si O O O O O Si Si O O O Si Si O O O Si O O Si O O O O O O O O Hf O O O Hf O O O O O O O O O O O Hf Hf O O O O Hf O Hf Hf Hf Hf Hf O O O O Hf O Hf O Hf Hf O O O O Hf O O Hf O Hf Hf Hf O O Hf Hf O Hf Hf O O O O Hf O O O O O O O O O O Tb Tb O Tb Tb O O O Tb O Tb O Tb O O Tb O O O Tb O O O O Tb Tb O Tb O", "tags": "100000100111101010100010000011111100110000011010001111111110111101101000122212212212222111111221112121211212122211211122211221112212212111221221111111111111111111111111111111", "positions_angstrom": [[7.421, 3.165, 13.968], [4.351, 6.326, 9.024], [2.448, 8.462, 8.175], [2.838, 4.144, 6.335], [7.627, 9.33, 5.477], [5.653, 1.527, 7.924], [5.274, 0.646, 9.205], [7.677, 0.293, 6.172], [6.146, 0.677, 6.605], [4.166, 1.275, 12.973], [1.982, 4.969, 16.925], [4.187, 6.129, 10.599], [10.234, 3.475, 16.867], [7.079, 5.138, 6.278], [10.374, 0.787, 12.134], [1.261, 4.443, 6.585], [1.857, 2.495, 12.111], [0.442, 7.311, 6.526], [4.54, 9.31, 10.95], [1.574, 8.473, 6.792], [0.241, 3.421, 5.784], [9.214, 2.897, 6.1], [10.403, 3.506, 10.532], [8.537, 1.519, 5.441], [8.112, 7.9, 6.107], [5.745, 7.101, 8.866], [7.882, 7.853, 7.728], [10.353, 6.924, 7.977], [2.247, 4.58, 10.434], [7.103, 8.714, 11.102], [0.085, 7.477, 9.517], [8.294, 7.559, 11.23], [0.583, 4.619, 16.113], [0.264, 6.093, 10.294], [7.291, 6.694, 8.717], [4.309, 4.074, 7.014], [6.229, 10.032, 13.038], [10.624, 0.172, 13.651], [3.362, 9.729, 8.523], [4.557, 2.524, 7.326], [8.149, 4.062, 5.716], [8.451, 0.153, 7.59], [8.473, 1.536, 8.458], [9.539, 8.324, 10.438], [4.045, 10.376, 9.861], [7.405, 5.312, 7.869], [1.392, 8.44, 9.422], [3.285, 7.091, 8.089], [7.002, 2.208, 8.528], [9.685, 7.836, 5.673], [5.718, 8.918, 12.025], [3.546, 4.821, 11.339], [7.935, 6.402, 10.141], [6.096, 4.052, 13.804], [10.322, 6.043, 16.257], [2.367, 8.974, 14.692], [4.039, 6.808, 13.52], [9.055, 1.086, 9.884], [3.686, 9.62, 15.278], [4.376, 4.826, 8.448], [3.391, 2.056, 11.892], [1.16, 4.227, 14.628], [5.324, 7.478, 12.684], [0.779, 4.638, 9.822], [0.984, 4.418, 8.205], [3.052, 1.001, 10.505], [2.794, 7.784, 13.611], [9.368, 2.627, 7.698], [8.63, 4.278, 14.117], [7.318, 6.586, 5.543], [1.026, 5.926, 5.947], [5.529, 4.662, 6.088], [1.608, 9.84, 21.15], [4.041, 6.358, 23.449], [6.528, 1.111, 25.208], [4.041, 9.857, 23.451], [6.687, 2.868, 21.194], [6.571, 6.358, 23.251], [1.324, 6.354, 23.272], [7.892, 4.419, 20.761], [6.528, 4.609, 25.205], [3.729, 1.104, 25.269], [7.996, 8.018, 21.342], [8.968, 8.105, 25.271], [1.283, 4.604, 25.228], [6.528, 8.114, 25.201], [9.298, 2.851, 23.457], [7.897, 1.191, 21.219], [6.86, 9.773, 21.207], [6.565, 6.206, 17.713], [7.503, 6.912, 15.983], [5.548, 6.163, 19.629], [5.506, 8.135, 21.546], [6.57, 9.864, 23.247], [2.58, 6.355, 24.852], [9.994, 8.178, 17.842], [1.528, 6.326, 21.137], [9.446, 1.017, 19.942], [10.416, 1.102, 23.752], [6.831, 9.842, 17.894], [7.821, 9.856, 24.836], [2.645, 8.078, 21.274], [1.325, 9.856, 23.271], [4.426, 2.583, 15.816], [10.534, 2.717, 19.649], [2.58, 2.853, 24.851], [8.301, 9.978, 16.514], [10.413, 4.602, 23.754], [8.024, 6.598, 19.213], [7.821, 6.355, 24.838], [2.58, 9.855, 24.852], [9.298, 9.853, 23.455], [10.655, 8.054, 21.555], [2.952, 2.856, 19.544], [6.573, 2.854, 23.249], [1.434, 2.929, 21.128], [5.492, 2.822, 19.525], [5.612, 10.14, 19.654], [7.821, 2.852, 24.838], [3.728, 8.105, 25.268], [5.159, 4.607, 23.732], [4.077, 4.626, 19.778], [6.919, 6.274, 21.099], [1.325, 2.849, 23.269], [4.044, 2.856, 23.453], [9.484, 8.073, 19.806], [4.037, 1.153, 20.033], [9.335, 9.712, 13.77], [5.158, 8.109, 23.73], [5.161, 1.107, 23.732], [2.651, 1.15, 21.454], [1.284, 8.106, 25.229], [8.967, 4.602, 25.269], [2.91, 6.329, 19.299], [10.414, 8.105, 23.754], [0.249, 4.611, 21.631], [10.646, 1.123, 21.648], [5.397, 4.554, 21.568], [1.285, 1.106, 25.229], [8.971, 1.101, 25.27], [8.158, 9.727, 19.51], [9.298, 6.354, 23.459], [3.727, 4.606, 25.267], [8.251, 1.766, 18.392], [2.738, 4.66, 21.277], [9.389, 8.16, 15.804], [5.063, 0.72, 14.924], [3.448, 5.402, 12.849], [4.27, 8.17, 19.722], [0.732, 1.512, 10.386], [5.81, 8.158, 17.827], [1.564, 10.002, 13.694], [10.676, 9.905, 19.718], [8.179, 0.259, 12.015], [4.758, 6.316, 14.852], [9.328, 4.512, 18.943], [0.24, 6.328, 19.509], [10.411, 3.253, 13.17], [7.287, 2.196, 15.291], [8.423, 7.042, 12.698], [9.106, 1.594, 16.391], [5.692, 0.672, 17.102], [10.494, 1.498, 14.572], [2.969, 10.015, 19.523], [7.029, 6.031, 14.116], [7.591, 4.483, 17.585], [7.989, 2.228, 12.756], [4.239, 3.36, 11.324], [4.919, 4.885, 17.434], [1.373, 7.022, 17.636], [6.083, 2.874, 17.346], [5.35, 1.169, 21.632], [3.627, 4.454, 15.55], [1.312, 8.382, 15.754]]}, "notes_on_the_results": {"known_limit": "Where our DFT code holds a lanthanide's 4f shell in the core, it uses pslibrary's PAW files with an added f projector. That projector was set by agreement with VASP, so a repeat in VASP isn't wholly independent. "}, "run_times": ["melt and quench of 2 cells with the learned potential PET-MAD, 64 runs (174 atoms): 2,714 to 5,619 s each on 4 vCPUs (AMD EPYC, Intel Xeon).", "r²SCAN relaxation in our DFT code, 128 runs (174 atoms): 144 to 793 s each on 16 vCPUs (AMD EPYC, Intel Xeon).", "HSE06 single point in our DFT code, 4 runs (174 atoms): 538 to 1,112 s each on 16 vCPUs (AMD EPYC, Intel Xeon)."]}